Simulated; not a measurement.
{"formula": "Ti2VPdN", "space_group": "P4/mmm", "property": "Bader charges", "method": {"name": "r²SCAN, with Bader's analysis of the density", "program": "our DFT code", "known_error": "In our tests on over 100 crystals, our DFT code's and VASP's mean charges of an element differed by 0.01 e in the median, and by about 0.3 e at most, in perchlorates, where our DFT code's match a calculation with all the electrons."}, "notes": ["A Bader charge is not an oxidation state: in a salt it's usually smaller, and in an alloy it also counts how the atoms share the space.", "Our own script averages the atoms' charges, and gives any maximum of the density on a bond between two like atoms of a non-metal or metalloid to those atoms.", "Electrons between the atoms, as in an electride, count as an atom's unless the density has a maximum there.", "The remaining notes are on the crystal's structure and ground state.", "r²SCAN can give a metal moments that are too large, or that the real one lacks, and can choose the wrong order."], "structure": {"cell": {"a": 4.127, "c": 3.897}, "sites": [["Ti", "2e", 0, 0.5, 0.5], ["V", "1a", 0, 0, 0], ["Pd", "1c", 0.5, 0.5, 0], ["N", "1b", 0, 0, 0.5]], "relaxed_in": "r²SCAN", "starting_structure": "a calculated one from the Alexandria database"}, "values": {"mean_charges_e": {"Ti": 1.48, "V": 1.0, "Pd": -1.97, "N": -1.98}, "mean_basin_volumes_Å3": {"Ti": 9.9, "V": 11.2, "Pd": 24.6, "N": 10.7}}, "ground_state": {"method": "r²SCAN", "program": "our DFT code", "energy_above_hull_meV_per_atom": 17, "magnetic_order": "antiferromagnetic"}, "run_times": {"this_property": ["Our DFT code, r²SCAN single point with Bader charges (10 atoms, 648 k-points, spin-polarised): 36 s on 4 vCPUs (AMD EPYC)."]}}